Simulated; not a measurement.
{"step": "AlH3(N(CH3)3)* → AlH2(N(CH3)3)* + H*", "covered_by": "iPr-amd*, 1 in the cell, or 0.5 a nm²", "abbreviations": {"iPr-amd": "N,N'-diisopropylacetamidinate, C8H17N2"}, "face": "θ-CuAl₂(001)", "about": "Part of a network of reactions for the thermal atomic layer deposition of CuAl2 on itself. The slab was cut from the crystal at rev-vdW-DF2's lattice (a = 6.044, c = 4.870 Å), and is 7.1 Å thick, with its lowest 55% of atoms held and Al outermost. In rev-vdW-DF2 it had the lowest surface energy of 29 endings of 9 low-index faces that aren't polar, each in its smallest cell, at chemical potentials midway between those of the film's equilibria with its two neighbouring solids. In rev-vdW-DF2's tests of this slab with Cl, CO and an adatom, a finer k-mesh than the energies' moved an energy of adsorption by up to 0.07 eV (5.8%), a wider cell (where the site was the same) by 0.02 eV (1.8%), and more held layers by 0.10 eV (8.0%), where the percentages are of those energies' mean size. The film is taken to be this form of the crystal, though it may grow in another, or be amorphous.", "method": "Plane-wave PAW DFT in our DFT code. rev-vdW-DF2 made the structures and vibrations, from starts that learned potentials proposed, and r²SCAN+rVV10, optB88-vdW and RPBE are single points on those structures. optB88-vdW is close kin to rev-vdW-DF2, so their agreement shows little. RPBE has no dispersion, so it binds large fragments too weakly, to the slab and to each other. A star marks what is adsorbed. Energies are electronic, with no zero-point energy unless they say so. PET-MAD ran with D3 dispersion. The slab is Al80Cu30, with its lowest 60 atoms held, in a cell of 1.83 nm² by 25 Å, with a dipole correction. Its k-mesh is 2×2 shifted for structures and 3×3 for energies, which are extrapolated from a Gaussian smearing of 0.2 eV. Each energy had a search for lower electronic states. rev-vdW-DF2's also tested for a magnet, and the other methods have spin only where it found one. In a bond or a structure the slab's atoms are marked (s) and the layer's (l), and z is from the slab's highest atom under the layer alone. Atoms count as bonded within 1.22 times the sum of their covalent radii plus 0.1 Å, and hollows of different stacking aren't told apart. Wavenumbers are with the slab held still, so by the reduced mass the stretch of a bond to one of its atoms is too low, by up to about half where that atom is much the lighter. The layer is held still too, so the stretch of a heavy atom's bond to one of its light atoms can be several times too low. The layer's copies are spectators, and whatever the equation names is added to them. Every structure has that same count, which stay whole on the slab but are arranged anew, and its energy is taken against the layer alone, as its own search arranged it, which needn't be the lowest way. What is added can squeeze the spectators into the rest of a small cell, which can cost more than on a wide face at this coverage. Only a metal atom that is added, bare or in a complex, may bond to spectators, and not if one of its ligands is their like. Any other bond to one counts as another species, and so as another step. Whether such a layer would form, or last at a process's temperature, isn't tested here. Each reactant and product is at its lowest found, in a cell of its own with the whole layer. But AlH3(N(CH3)3)* was sought by landing the free molecule, so a lower form may lie behind a barrier. A path may pass through such a form, and the values still count from the given one.", "the_layer_alone_in_rev-vdW-DF2": {"copies_by_their_bonds": {"N to 1 Al (×2)": 1}}, "search": "The learned potential PET-MAD began 18 scans and 40 guesses with the bonds half made, tried tops in 80 further arrangements of the spectators, and refined the lowest. DFT tried 3 of its lowest paths, and a lower one may exist. Moves between sites, of the spectators too, are taken to be faster than the step.", "known_errors": ["Against 15 barriers of small molecules on Ru, Rh, Ir and NiAl, derived from measurements (three are those of functionals that match molecular beams, one of them RPBE), the mean absolute error was 0.41 eV (46% of the mean size) in rev-vdW-DF2, 0.50 (55%) in r²SCAN+rVV10, 0.35 (39%) in optB88-vdW and 0.16 (18%) in RPBE. On average rev-vdW-DF2 put the 7 from the gas 0.56 eV (77%) too low, the 5 splittings on the surface 0.29 eV (31%) too low and the 3 recombinations 0.28 eV (22%) too high. In rev-vdW-DF2, 29 differences between them of over 0.2 eV (0.87 on average) were 58% off, and 86% had the right sign. So rev-vdW-DF2 missed our pass mark (0.2 eV and 25%, with differences under 50% off and 85% right in sign). RPBE met it. Trends between faces are barely tested. No measured case had a halogen, a precursor or a large ligand, or was on Mo or a silicide.", "In all 26 whole reactions that were checked against tabulated enthalpies (of metal halides, carbonyls and RuO₄), all four methods put the way from the gaseous precursor to the film too far uphill, by a mean 1.6 to 1.9 eV a molecule (47% to 57% of the mean size). Their spread doesn't show this error, and how it's shared among the steps is unknown.", "That check is of clean faces. Among spectators only two values were checked, water's binding among O on Ru and CO's barrier to burning among O on Rh (with 0.44 of a layer, against the measured 0.5), and the mean absolute error was 0.18 eV (20% of the mean size) in rev-vdW-DF2, 0.33 (37%) in r²SCAN+rVV10, 0.18 (21%) in optB88-vdW and 0.27 (30%) in RPBE. These are too few for a pass.", "A lower arrangement may exist. A fragment that is no step's reactant has seldom had such a start.", "Of 161 random states and tops on covered faces, a search twice as long from another seed found one lower by over 0.1 eV for 29 (18%), by 1.12 eV at most, and only a higher one for 25. It found one for 1 of the 2 that had none.", "In 14 random cases with no spin in the narrower cells, VASP's r²SCAN+rVV10 gave the saddles' heights over their two ends within 0.008 eV of this program's on average (1.0% of their mean size), and 0.04 eV at worst."], "outcome": "The top is a saddle that was converged on DFT's forces, with a negative curvature along its mode. DFT relaxations from its two sides gave the structures before and after it. Those could stop at 0.05 eV/Å, so either may be a shelf and no true minimum.", "top_above_the_reactants_eV": {"covered": {"rev-vdW-DF2": 0.64, "r²SCAN+rVV10": 0.7, "optB88-vdW": 0.7, "RPBE": 0.57, "range": "0.13 eV, 20% of their mean size (0.06 eV without RPBE)"}, "clean": {"rev-vdW-DF2": 0.65, "r²SCAN+rVV10": 0.64, "optB88-vdW": 0.69, "RPBE": 0.66}}, "top_above_the_free_molecule_eV": {"covered": {"rev-vdW-DF2": -1.01, "r²SCAN+rVV10": -1.16, "optB88-vdW": -0.95, "RPBE": -0.28, "range": "0.88 eV, 104% of their mean size (0.21 eV without RPBE)", "signs": "agree"}, "clean": {"rev-vdW-DF2": -1.1, "r²SCAN+rVV10": -1.36, "optB88-vdW": -1.04, "RPBE": -0.39}}, "rise_of_the_top_from_the_clean_face_eV": {"rev-vdW-DF2": 0.09, "r²SCAN+rVV10": 0.2, "optB88-vdW": 0.08, "RPBE": 0.1, "range": "0.12 eV, 102% of their mean size (0.12 eV without RPBE)", "signs": "agree"}, "entrance": "PET-MAD pressed the molecule through the layer onto the slab and lifted it off in several ways, and DFT relaxed only the highest point of the lowest one or two, with the height of its centre held and springs that keep its bonds from stretching far, which can raise it. A point whose layer then moved by over 0.8 Å is passed over, so the easiest way in may be lower. It lay 3.4 Å from the slab, and at -0.47 eV against the free molecule in rev-vdW-DF2. So no clear barrier over the gas was seen, but the potential may hide one further in. The layer moved by up to 0.5 Å in that relaxation, so a point further in may lie higher.", "rates": {"about": "By transition-state theory, at kT/h over the highest in free energy of the top and the two sides, with no tunnelling, diffusion or count of equivalent paths. Where two fragments meet, a constant is per site, and is to be multiplied by both coverages. The adsorbate's atoms vibrate harmonically on a rigid slab, with imaginary modes and those under 50 cm⁻¹ raised to that, which understates the entropy of what is loosely bound. They leave out the layer's own vibrations and the entropy of its arrangements. The products apart have no energy here, so no rise to them is counted.", "°C": [200, 300, 400], "forward": {"rev-vdW-DF2_zero_point_change_to_the_top_eV": -0.1, "rev-vdW-DF2_prefactor_over_the_top_at_300_°C_per_s": "1.7e+13", "log10_rate_constant_per_s": {"rev-vdW-DF2": [7.3, 8.4, 9.2], "r²SCAN+rVV10": [6.6, 7.9, 8.7], "optB88-vdW": [6.7, 7.9, 8.8], "RPBE": [8.0, 9.0, 9.7], "range": [1.4, 1.1, 1.0], "range_without_RPBE": [0.7, 0.5, 0.5]}}, "from_the_gas": {"about": "Of an ideal gas that is trapped at every collision, and then either leaves or takes this step, on 15 sites a nm². It assumes a free way to where the path begins, which may be a ready hole in the layer, so the real chance may be orders of magnitude lower.", "collisions_per_site_and_s_at_10_Pa": [8600.0, 7800.0, 7200.0], "log10_chance_per_collision_if_the_way_in_is_free": {"rev-vdW-DF2": [0.0, 0.0, 0.0], "r²SCAN+rVV10": [0.0, 0.0, 0.0], "optB88-vdW": [0.0, 0.0, 0.0], "RPBE": [-1.3, -1.7, -2.0], "range": [1.3, 1.7, 2.0], "range_without_RPBE": [0.0, 0.0, 0.0]}}}, "in_rev-vdW-DF2": {"apart": {"AlH3(N(CH3)3)*": "Al to 4 Al and 1 Cu; H to 1 Al (×3)"}, "along_the_path": {"before": {"eV_against_the_top_on_the_structures_mesh": -0.59, "parting_Al1–H17_Å": 1.81, "bonded": "Al to 4 Al and 1 Cu; H to 1 Al (×3)"}, "top": {"eV_against_the_top_on_the_structures_mesh": 0.0, "parting_Al1–H17_Å": 2.83, "bonded": "Al to 4 Al and 1 Cu; H to 1 Al (×2); H to 2 Al"}, "after": {"eV_against_the_top_on_the_structures_mesh": -0.31, "parting_Al1–H17_Å": 3.38, "bonded": "Al to 4 Al and 1 Cu; H to 1 Al (×2); H to 2 Al"}}, "at_the_top": {"bonds_to_the_slab_Å": {"Al1–Cu(s)": [2.54], "Al1–Al(s)": [2.69, 2.75, 2.77, 2.79], "H15–Al(s)": [1.78], "H16–Al(s)": [1.77], "H17–Al(s)": [1.8, 2.0]}, "own_bonds_Å": {"Al1–N6": 2.13, "C2–N6": 1.48, "N6–C7": 1.48, "N6–C11": 1.48, "Al1–H15": 1.76, "Al1–H16": 1.81}, "bader_charge_e": -1.1, "bader_charges_e": {"Al1": 1.43, "C2": 0.28, "N6": -1.12, "C7": 0.28, "C11": 0.29}, "work_function_eV": {"the_layer_alone": 3.4, "with_it": 2.73}, "wavenumbers_cm-1": "307i 37 51 60 114 152 168 240 245 258 287 293 315 412 414 467 502 580 681 792 986 987 1032 1035 1077 1078 1100 1175 1189 1205 1230 1232 1277 1385 1388 1421 1426 1427 1431 1447 1450 1458 2913 2916 2921 2999 3000 3006 3029 3030 3042", "to_the_nearest_spectators_Å": ["H10–H(l) 3.60"], "structure_Å": "Al1 0.00 0.00 1.20; C2 0.59 1.62 3.61; H3 0.13 2.44 3.04; H4 1.64 1.53 3.30; H5 0.54 1.83 4.69; N6 -0.12 0.36 3.30; C7 -1.55 0.48 3.69; H8 -1.63 0.68 4.77; H9 -2.01 1.31 3.13; H10 -2.08 -0.45 3.43; C11 0.50 -0.77 4.03; H12 -0.02 -1.70 3.75; H13 1.55 -0.85 3.74; H14 0.42 -0.61 5.12; H15 1.50 -0.90 1.37; H16 -0.87 -1.56 1.45; H17 -2.76 -0.41 0.73; Cu(s) -0.12 -0.12 -1.33; Al(s) -2.05 1.25 -0.14; Al(s) 1.34 1.83 -0.24; Al(s) -1.39 -1.97 -0.20; Al(s) 1.74 -1.57 -0.27; Al(s) -3.98 -1.01 -0.45; H(l) -5.10 -2.39 3.48"}}, "notes": ["Some of the clean face's values are from a cell of another width."], "run_times": ["a search for a fragment's layers with the learned potential PET-MAD (245 atoms): 4,345 s on 16 vCPUs (AMD EPYC).", "anneals by molecular dynamics, and relaxations with a learned potential, and not DFT (137 atoms): 123 s on one shared H100.", "relaxations with a learned potential, and not DFT (137 atoms): 2 s on one shared H100.", "rev-vdW-DF2 relaxation of a slab in our DFT code, 6 runs (137 atoms): 148 to 488 s each on 16 vCPUs (AMD EPYC, Intel Xeon).", "rev-vdW-DF2 single point on a slab in our DFT code, with a search for lower electronic states, 4 runs (137 to 154 atoms): 72 to 509 s each on 16 vCPUs (AMD EPYC, Intel Xeon).", "a search for a fragment's poses with the learned potential PET-MAD (127 atoms): 2,120 s on 16 vCPUs (Intel Xeon).", "a search for a step's saddles with the learned potential PET-MAD, 2 runs (127 to 154 atoms): 2,092 to 3,561 s each on 16 vCPUs (AMD EPYC, Intel Xeon).", "a search for a fragment's poses among spectators with the learned potential PET-MAD (154 atoms): 1,404 s on 16 vCPUs (AMD EPYC).", "rev-vdW-DF2 search for a saddle and its ends in our DFT code, with the learned potential PET-MAD choosing the steps (154 atoms): 1,876 s on 16 vCPUs (Intel Xeon).", "r²SCAN+rVV10 single point on a slab in our DFT code, with a search for lower electronic states, 2 runs (137 to 154 atoms): 292 to 404 s each on 16 vCPUs (Intel Xeon).", "optB88-vdW single point on a slab in our DFT code, with a search for lower electronic states, 2 runs (137 to 154 atoms): 139 to 171 s each on 16 vCPUs (Intel Xeon).", "RPBE single point on a slab in our DFT code, with a search for lower electronic states, 2 runs (137 to 154 atoms): 98 to 109 s each on 16 vCPUs (AMD EPYC, Intel Xeon).", "rev-vdW-DF2 force constants of an adsorbate by finite differences in our DFT code, 3 runs (154 atoms): 1,093 to 1,433 s each on 16 vCPUs (Intel Xeon)."]}